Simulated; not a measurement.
{"material": "RuAl(110) on B-ended HfB₂(0001) (aluminium diboride structure)", "family": "metal films on borides", "design": {"metal": "RuAl(110)", "substrate": "HfB2(0001):B"}, "interface": "RuAl(110) on B-ended HfB₂(0001) (aluminium diboride structure)", "metal_structure": "caesium chloride", "model": "A clean film on a clean face, at 0 K. It is strained to a common cell with at least six of its atoms to a layer, and never to a smaller one or a multiple of that, even where the two lattices match, so it usually meets the face at many different sites. The work of adhesion is the work to part them, or twice the metal's surface energy if that is less. The contact angle follows from it by the Young–Dupré equation.", "method": "r²SCAN+rVV10 with PAW at 450 eV, in the DFT code. The learned potential PET-MAD searched for the face's reconstruction and the film's placing, and DFT relaxed the lowest that it found, with the ceramic's lower half held and the film's outer layers rigid. There is no dipole correction. Each material's crystal and surface energy, and an insulator's band edges, were calculated once beforehand, and aren't among this design's timed runs.", "check_against_measurements": {"summary": "The work of adhesion was compared with published wetting, mostly read at second hand (Samsonov 1973, Passerone 2006 and 2007, and others). Nearly all is of liquid drops, whose works were divided by 0.78, the median ratio of the liquids' measured tensions to the calculated surface energies. On 18 pairs, changes were 1.21 J/m² off, against 1.36 for predicting none. All 18 were calculated to wet fully, though 13 were measured at over 90°, perhaps on oxidised faces. Each value is then twice the metal's surface energy, whatever the substrate. With one disputed pair, Cu on TiB₂, the method is no better than predicting no change. The height is unchecked. Those pairs are all on TiB₂, ZrB₂ and HfB₂, so the other borides are unchecked, as are films of Sb, Bi and compounds.", "properties": {"work of adhesion": {"bar": "missed, with an error in a change of 1.21 J/m² where at most 0.45 was allowed, and 55% of signs right where 80% were needed", "least_change_taken_as_resolved": "1.3 J/m²"}}}, "known_limit": "The work to part is the strained film's, while the metal's surface energy is the unstrained one. The contact angle, the cap on the work of adhesion and any interface energy therefore mix the two, and may be biased where the strain changes the film's area by over 5%, as it does in this cell. The size of that bias wasn't calculated.", "warnings": ["The film is perfectly ordered, and none of its elements is let gather at a face. Its contact angle is only formal."], "work_of_adhesion_J_per_m2": 4.86, "work_to_part_J_per_m2": 4.86, "work_to_part_before_sides_relax_J_per_m2": 5.41, "work_to_part_by_PET_MAD_J_per_m2": 4.09, "given_back_as_sides_relax_J_per_m2": {"film": 0.36, "ceramic": 0.2}, "contact_angle_degrees": 37, "metal_surface_energy_J_per_m2": 2.7, "ceramic_surface_energy_mean_of_both_faces_J_per_m2": 4.41, "first_layer_above_highest_ceramic_atom_angstrom": 1.82, "first_layer_to_nearest_ceramic_atom": {"Al–Hf": {"least_angstrom": 3.77, "mean_angstrom": 3.95, "film_atoms": 7, "film_atoms_near_the_least": 6, "near_means_within_angstrom": 0.35}, "Al–B": {"least_angstrom": 2.23, "mean_angstrom": 2.27, "film_atoms": 7, "film_atoms_near_the_least": 7, "near_means_within_angstrom": 0.35}, "Ru–Hf": {"least_angstrom": 3.21, "mean_angstrom": 3.68, "film_atoms": 7, "film_atoms_near_the_least": 2, "near_means_within_angstrom": 0.35}, "Ru–B": {"least_angstrom": 2.07, "mean_angstrom": 2.15, "film_atoms": 7, "film_atoms_near_the_least": 7, "near_means_within_angstrom": 0.35}}, "in_the_top_angstrom_of_a_cell_of_the_bare_face": "2 B", "area_angstrom2": 93.5, "film_principal_strains": [0.0658, -0.0005], "angle_as_laid_between_film_shortest_in_plane_bond_and_face_shortest_repeat_degrees": 17.5, "k_mesh": [5, 2, 1], "crystals": ["RuAl is indexed in Pm-3m, with a = 2.977 Å, as DFT relaxed it. It started from the Crystallography Open Database's entry 1527371, which PET-MAD relaxed first."], "structure_relaxed_by_PET_MAD": {"cell_angstrom": [[0.0, 5.425, 0.0], [-17.228, -2.713, 0.0], [0.0, 0.0, 27.79]], "elements": ["Hf", "Hf", "Hf", "Hf", "Hf", "Hf", "Hf", "Hf", "Hf", "Hf", "Hf", "B", "B", "B", "B", "B", "B", "B", "B", "B", "B", "B", "B", "B", "B", "B", "B", "B", "B", "B", "B", "B", "B", "Hf", "Hf", "Hf", "Hf", "Hf", "Hf", "Hf", "Hf", "Hf", "Hf", "Hf", "B", "B", "B", "B", "B", "B", "B", "B", "B", "B", "B", "B", "B", "B", "B", "B", "B", "B", "B", "B", "B", "B", "Hf", "Hf", "Hf", "Hf", "Hf", "Hf", "Hf", "Hf", "Hf", "Hf", "Hf", "B", "B", "B", "B", "B", "B", "B", "B", "B", "B", "B", "B", "B", "B", "B", "B", "B", "B", "B", "B", "B", "B", "Al", "Al", "Al", "Al", "Al", "Al", "Al", "Ru", "Ru", "Ru", "Ru", "Ru", "Ru", "Ru", "Al", "Al", "Al", "Al", "Al", "Al", "Al", "Ru", "Ru", "Ru", "Ru", "Ru", "Ru", "Ru", "Al", "Al", "Al", "Al", "Al", "Al", "Al", "Ru", "Ru", "Ru", "Ru", "Ru", "Ru", "Ru", "Al", "Al", "Al", "Al", "Al", "Al", "Al", "Ru", "Ru", "Ru", "Ru", "Ru", "Ru", "Ru"], "positions_angstrom": [[-15.662, 0.0, 5.5], [-12.529, 0.0, 5.5], [-14.095, 2.713, 5.5], [-9.397, 0.0, 5.5], [-10.963, 2.713, 5.5], [-6.264, 0.0, 5.5], [-7.831, 2.713, 5.5], [-3.132, 0.0, 5.5], [-4.698, 2.713, 5.5], [-17.228, -2.713, 5.5], [-1.566, 2.713, 5.5], [-15.661, 1.808, 7.176], [-12.529, 1.808, 7.176], [-14.095, -0.904, 7.176], [-9.396, 1.808, 7.176], [-10.962, -0.904, 7.176], [-6.264, 1.808, 7.176], [-7.83, -0.904, 7.176], [-3.132, 1.808, 7.176], [-4.698, 4.521, 7.176], [-17.227, -0.904, 7.176], [-1.566, 4.521, 7.176], [-14.096, 0.905, 7.176], [-10.964, 0.905, 7.176], [-12.53, -1.808, 7.176], [-7.831, 0.905, 7.176], [-9.398, 3.617, 7.176], [-4.699, 0.905, 7.176], [-6.265, 3.617, 7.176], [-1.567, 0.905, 7.176], [-3.133, 3.617, 7.176], [-15.662, -1.808, 7.176], [-0.0, 3.617, 7.176], [-15.662, 0.0, 8.914], [-12.529, 0.0, 8.914], [-14.096, 2.713, 8.914], [-9.397, -0.0, 8.914], [-10.963, 2.713, 8.914], [-6.265, 0.0, 8.914], [-7.831, 2.713, 8.914], [-3.132, 0.0, 8.914], [-4.698, 2.713, 8.914], [0.0, 0.0, 8.914], [-1.566, 2.713, 8.914], [-15.662, 1.816, 10.646], [-12.528, 1.811, 10.637], [-14.095, -0.901, 10.64], [-9.395, 1.805, 10.652], [-10.96, -0.908, 10.65], [-6.258, 1.8, 10.664], [-7.829, -0.91, 10.66], [-3.128, 1.805, 10.679], [-4.698, 4.512, 10.668], [-0.006, 1.812, 10.663], [-1.564, 4.526, 10.673], [-14.096, 0.908, 10.648], [-10.962, 0.905, 10.637], [-12.53, -1.804, 10.647], [-7.827, 0.895, 10.647], [-9.395, 3.614, 10.642], [-4.697, 0.896, 10.672], [-6.256, 3.61, 10.664], [-1.563, 0.909, 10.668], [-3.132, 3.616, 10.678], [-15.661, -1.804, 10.658], [-0.004, 3.623, 10.663], [-15.667, 0.022, 12.359], [-12.521, 0.02, 12.356], [-14.076, 2.712, 12.374], [-9.413, 0.003, 12.378], [-10.972, 2.703, 12.363], [-6.278, -0.014, 12.428], [-7.822, 2.692, 12.362], [-3.129, -0.002, 12.416], [-4.685, 2.689, 12.434], [0.021, 0.012, 12.429], [-1.573, 2.733, 12.436], [-15.594, 1.813, 14.095], [-12.527, 1.818, 14.105], [-14.06, -0.874, 13.904], [-9.406, 1.84, 14.138], [-10.949, -0.911, 14.159], [-6.258, 1.774, 14.182], [-7.929, -0.971, 14.142], [-3.038, 1.788, 14.264], [-4.767, 4.484, 14.064], [-17.163, -0.863, 14.117], [-1.561, 4.591, 14.158], [-14.078, 0.871, 14.136], [-10.964, 0.914, 14.079], [-12.559, -1.774, 14.138], [-7.885, 0.895, 14.094], [-9.433, 3.597, 13.923], [-4.698, 0.823, 14.157], [-6.32, 3.568, 14.121], [-1.49, 0.932, 14.06], [-3.215, 3.631, 14.255], [-15.555, -1.744, 14.142], [0.001, 3.644, 14.188], [-19.241, 3.602, 16.224], [-16.603, 5.487, 16.188], [-21.464, 7.191, 16.227], [-26.464, 3.333, 16.107], [-24.095, 5.321, 16.19], [-28.972, 1.273, 16.25], [-31.429, 4.742, 16.108], [-19.111, 6.288, 16.0], [-16.885, 2.812, 15.642], [-21.59, 4.512, 16.015], [-26.54, 6.095, 15.982], [-23.81, 2.586, 15.642], [-28.946, 3.99, 16.107], [-31.384, 1.984, 15.964], [-20.347, 5.396, 18.192], [-17.886, 7.308, 18.134], [-22.813, 3.481, 18.138], [-27.724, 5.012, 18.166], [-25.25, 1.566, 18.136], [-30.207, 3.029, 18.168], [-32.676, 1.081, 18.125], [-17.884, 4.567, 18.091], [-32.672, 3.829, 18.07], [-20.349, 2.68, 18.166], [-25.25, 4.245, 18.072], [-22.815, 6.222, 18.095], [-27.698, 2.303, 18.139], [-30.23, 5.74, 18.138], [-19.118, 3.643, 20.184], [-16.657, 5.581, 20.184], [-21.579, 7.131, 20.184], [-26.502, 3.256, 20.184], [-24.04, 5.193, 20.184], [-28.963, 1.318, 20.184], [-31.424, 4.806, 20.184], [-19.118, 6.356, 20.185], [-16.657, 2.868, 20.185], [-21.579, 4.418, 20.185], [-26.502, 5.968, 20.185], [-24.04, 2.481, 20.185], [-28.963, 4.031, 20.185], [-31.424, 2.093, 20.185], [-20.349, 5.387, 22.29], [-17.888, 7.325, 22.29], [-22.81, 3.449, 22.29], [-27.732, 4.999, 22.29], [-25.271, 1.512, 22.29], [-30.193, 3.062, 22.29], [-32.654, 1.124, 22.29], [-17.888, 4.612, 22.29], [-32.654, 3.837, 22.29], [-20.349, 2.674, 22.29], [-25.271, 4.224, 22.29], [-22.81, 6.162, 22.29], [-27.732, 2.287, 22.29], [-30.193, 5.775, 22.29]]}, "structure_relaxed_by_DFT": {"cell_angstrom": [[0.0, 5.425, 0.0], [-17.228, -2.713, 0.0], [0.0, 0.0, 27.79]], "elements": ["Hf", "Hf", "Hf", "Hf", "Hf", "Hf", "Hf", "Hf", "Hf", "Hf", "Hf", "B", "B", "B", "B", "B", "B", "B", "B", "B", "B", "B", "B", "B", "B", "B", "B", "B", "B", "B", "B", "B", "B", "Hf", "Hf", "Hf", "Hf", "Hf", "Hf", "Hf", "Hf", "Hf", "Hf", "Hf", "B", "B", "B", "B", "B", "B", "B", "B", "B", "B", "B", "B", "B", "B", "B", "B", "B", "B", "B", "B", "B", "B", "Hf", "Hf", "Hf", "Hf", "Hf", "Hf", "Hf", "Hf", "Hf", "Hf", "Hf", "B", "B", "B", "B", "B", "B", "B", "B", "B", "B", "B", "B", "B", "B", "B", "B", "B", "B", "B", "B", "B", "B", "Al", "Al", "Al", "Al", "Al", "Al", "Al", "Ru", "Ru", "Ru", "Ru", "Ru", "Ru", "Ru", "Al", "Al", "Al", "Al", "Al", "Al", "Al", "Ru", "Ru", "Ru", "Ru", "Ru", "Ru", "Ru", "Al", "Al", "Al", "Al", "Al", "Al", "Al", "Ru", "Ru", "Ru", "Ru", "Ru", "Ru", "Ru", "Al", "Al", "Al", "Al", "Al", "Al", "Al", "Ru", "Ru", "Ru", "Ru", "Ru", "Ru", "Ru"], "positions_angstrom": [[-15.662, 0.0, 5.5], [-12.529, 0.0, 5.5], [-14.095, 2.713, 5.5], [-9.397, 0.0, 5.5], [-10.963, 2.713, 5.5], [-6.264, 0.0, 5.5], [-7.831, 2.713, 5.5], [-3.132, 0.0, 5.5], [-4.698, 2.713, 5.5], [-17.228, -2.713, 5.5], [-1.566, 2.713, 5.5], [-15.661, 1.808, 7.176], [-12.529, 1.808, 7.176], [-14.095, -0.904, 7.176], [-9.396, 1.808, 7.176], [-10.962, -0.904, 7.176], [-6.264, 1.808, 7.176], [-7.83, -0.904, 7.176], [-3.132, 1.808, 7.176], [-4.698, 4.521, 7.176], [-17.227, -0.904, 7.176], [-1.566, 4.521, 7.176], [-14.096, 0.905, 7.176], [-10.964, 0.905, 7.176], [-12.53, -1.808, 7.176], [-7.831, 0.905, 7.176], [-9.398, 3.617, 7.176], [-4.699, 0.905, 7.176], [-6.265, 3.617, 7.176], [-1.567, 0.905, 7.176], [-3.133, 3.617, 7.176], [-15.662, -1.808, 7.176], [-0.0, 3.617, 7.176], [-15.662, 0.0, 8.914], [-12.529, 0.0, 8.914], [-14.096, 2.713, 8.914], [-9.397, 0.0, 8.914], [-10.963, 2.713, 8.914], [-6.265, 0.0, 8.914], [-7.831, 2.713, 8.914], [-3.132, 0.0, 8.914], [-4.698, 2.713, 8.914], [0.0, 0.0, 8.914], [-1.566, 2.713, 8.914], [-15.667, 1.815, 10.637], [-12.526, 1.811, 10.633], [-14.096, -0.901, 10.634], [-9.396, 1.807, 10.644], [-10.96, -0.905, 10.64], [-6.26, 1.8, 10.658], [-7.828, -0.909, 10.649], [-3.131, 1.808, 10.67], [-4.698, 4.512, 10.663], [-0.008, 1.815, 10.656], [-1.565, 4.528, 10.666], [-14.097, 0.908, 10.642], [-10.966, 0.906, 10.634], [-12.532, -1.805, 10.639], [-7.826, 0.898, 10.639], [-9.397, 3.616, 10.635], [-4.7, 0.896, 10.666], [-6.257, 3.609, 10.656], [-1.566, 0.912, 10.663], [-3.133, 3.616, 10.669], [-15.665, -1.804, 10.647], [-0.005, 3.624, 10.658], [-15.663, 0.015, 12.353], [-12.524, 0.013, 12.354], [-14.086, 2.708, 12.357], [-9.405, 0.005, 12.358], [-10.97, 2.708, 12.362], [-6.281, -0.016, 12.414], [-7.833, 2.697, 12.355], [-3.131, -0.002, 12.396], [-4.689, 2.684, 12.434], [0.018, 0.012, 12.414], [-1.575, 2.737, 12.438], [-15.609, 1.821, 14.056], [-12.526, 1.811, 14.084], [-14.077, -0.891, 13.924], [-9.409, 1.832, 14.111], [-10.95, -0.901, 14.128], [-6.279, 1.766, 14.138], [-7.915, -0.947, 14.065], [-3.07, 1.769, 14.21], [-4.768, 4.491, 14.039], [-17.161, -0.873, 14.096], [-1.559, 4.583, 14.116], [-14.08, 0.882, 14.11], [-10.968, 0.92, 14.07], [-12.562, -1.783, 14.112], [-7.877, 0.888, 14.057], [-9.421, 3.614, 13.94], [-4.704, 0.838, 14.112], [-6.329, 3.577, 14.096], [-1.493, 0.928, 14.037], [-3.192, 3.655, 14.199], [-15.576, -1.769, 14.063], [0.019, 3.653, 14.144], [-19.261, 3.594, 16.202], [-16.608, 5.474, 16.162], [-21.445, 7.189, 16.201], [-26.444, 3.328, 16.073], [-24.088, 5.33, 16.162], [-28.973, 1.248, 16.216], [-31.448, 4.758, 16.073], [-19.121, 6.26, 15.958], [-16.913, 2.829, 15.611], [-21.58, 4.524, 15.981], [-26.564, 6.054, 16.001], [-23.786, 2.568, 15.611], [-28.95, 3.979, 16.128], [-31.348, 2.026, 15.985], [-20.345, 5.391, 18.139], [-17.891, 7.294, 18.087], [-22.805, 3.482, 18.091], [-27.714, 5.01, 18.131], [-25.243, 1.565, 18.085], [-30.213, 3.016, 18.138], [-32.678, 1.079, 18.075], [-17.89, 4.562, 18.064], [-32.669, 3.824, 18.042], [-20.348, 2.675, 18.151], [-25.248, 4.243, 18.047], [-22.805, 6.217, 18.067], [-27.698, 2.298, 18.09], [-30.227, 5.733, 18.096], [-19.118, 3.641, 20.137], [-16.656, 5.579, 20.137], [-21.579, 7.129, 20.137], [-26.501, 3.254, 20.137], [-24.04, 5.191, 20.137], [-28.962, 1.316, 20.137], [-31.423, 4.804, 20.137], [-19.118, 6.354, 20.137], [-16.656, 2.866, 20.137], [-21.579, 4.416, 20.137], [-26.501, 5.966, 20.137], [-24.04, 2.479, 20.137], [-28.962, 4.029, 20.137], [-31.423, 2.091, 20.137], [-20.348, 5.385, 22.242], [-17.887, 7.323, 22.242], [-22.809, 3.447, 22.242], [-27.732, 4.997, 22.242], [-25.27, 1.51, 22.242], [-30.193, 3.06, 22.242], [-32.654, 1.122, 22.242], [-17.887, 4.61, 22.242], [-32.654, 3.835, 22.242], [-20.348, 2.672, 22.242], [-25.27, 4.222, 22.242], [-22.809, 6.16, 22.242], [-27.732, 2.285, 22.242], [-30.193, 5.773, 22.242]]}, "run_times": ["search of a film's placings with PET-MAD (155 atoms): 107 s on 16 vCPUs (AMD EPYC).", "r²SCAN+rVV10 relaxation of a slab, 5 runs (56 to 155 atoms): 51 to 640 s each on 16 vCPUs (AMD EPYC, Intel Xeon)."]}